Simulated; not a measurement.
{"formula": "Na4Ca2SnP4", "space_group": "Cc", "property": "relaxed structure and formation energy", "method": {"name": "r²SCAN+rVV10", "program": "dft"}, "notes": ["A learned potential took the relaxation's first steps, and DFT finished it. No distortion of lower symmetry was looked for, except any that an order of spins or orbitals brings, so the crystal may be unstable against one.", "The values with spin–orbit coupling rest on a further run, with no atom moved. All the others leave it out.", "The hull is built from a list of measured and predicted phases of these elements, in the same method. Most of those were relaxed by a learned potential and then loosely by DFT, which in a few left the potential's cell as it was.", "A label such as Na1 counts that element's sites, in the structure's order.", "The formation energy is relative to bcc Na, fcc Ca, grey Sn and black P (measured enthalpies usually start from red P or else from white P, which lies higher).", "Our list of phases has no other structure of this formula, so none was compared.", "The relaxed crystal is itself among the listed phases, one from the Materials Project.", "The gap in r²SCAN+rVV10 is typically 20 to 30% too narrow, by our tests."], "values": {"formation_energy_eV_per_atom": -0.768, "energy_above_hull_meV_per_atom": 0, "cohesive_energy_eV_per_atom": 3.19, "band_gap_eV": 1.12, "gap_is_direct": true, "least_direct_gap_eV": 1.12, "density_g_per_cm3": 2.58, "volume_Å3_per_atom": 24.26, "magnetic_order": "none", "formation_energy_with_spin_orbit_eV_per_atom": -0.767, "band_gap_with_spin_orbit_eV": 1.12, "least_direct_gap_with_spin_orbit_eV": 1.12, "dimensions_of_bonding": 3, "is_polar": true, "nearest_neighbours_Å": {"Sn–P": 2.47, "Na–P": 2.78, "Ca–P": 2.88}, "neighbours": {"Na1 and Na2": "4 P at 2.78 to 3.12 Å [NaP₄, with angles of 83 to 140°]", "Na3": "6 P at 2.86 to 3.59 Å, 3 Na (1 at 3.25, 1 at 3.29 and 1 at 3.46 Å) and 1 Sn at 3.31 Å [NaP₆ octahedron, uneven bonds, angles 71 to 99°; 1 more Sn at 3.55 Å]", "Na4": "4 P at 2.86 to 3.17 Å [NaP₄, with angles of 84 to 135°]", "Ca1": "6 P at 2.88 to 3.48 Å, 1 Sn at 3.25 Å and 2 Na at 3.35 and 3.40 Å [CaP₆ octahedron, uneven bonds, angles 74 to 100°]", "Ca2": "5 P at 2.92 to 3.20 Å [CaP₅ square pyramid; 1 more P at 3.72 Å]", "Sn": "4 P at 2.47 to 2.53 Å [SnP₄ tetrahedron, angles 106 to 113°]", "P1": "1 Sn at 2.50 Å, 4 Na (3 at 2.84 to 2.96 and 1 at 3.53 Å) and 3 Ca (1 at 2.92, 1 at 2.97 and 1 at 3.29 Å)", "P2": "1 Sn at 2.53 Å, 4 Na at 2.83 to 3.05 Å and 3 Ca (1 at 2.97, 1 at 3.17 and 1 at 3.20 Å)", "P3": "1 Sn at 2.47 Å, 5 Na (4 at 2.78 to 2.99 and 1 at 3.39 Å) and 2 Ca at 2.99 and 3.16 Å", "P4": "1 Sn at 2.52 Å, 4 Na at 2.86 to 3.17 Å and 3 Ca (1 at 2.88, 1 at 2.92 and 1 at 3.48 Å)"}, "shortest_distances_of_other_pairs_Å": {"Ca–Ca": 3.64}, "lowest_mixture_of_other_formulas": [{"formula": "Na5SnP3", "space_group": "P2_1/c", "share_of_atoms": 0.545, "formation_energy_eV_per_atom": -0.497, "structure_is_from": "the Materials Project"}, {"formula": "CaP", "space_group": "P-62m", "share_of_atoms": 0.303, "formation_energy_eV_per_atom": -1.288, "structure_is_from": "the Materials Project"}, {"formula": "NaCaP", "space_group": "F-43m", "share_of_atoms": 0.091, "formation_energy_eV_per_atom": -0.989, "structure_is_by_analogy": true}, {"formula": "NaSn", "space_group": "I4_1/a", "share_of_atoms": 0.061, "formation_energy_eV_per_atom": -0.277, "structure_is_from": "our own calculations"}], "energy_above_that_mixture_meV_per_atom": 0}, "structure": {"cell": {"a": 9.33, "b": 16.184, "c": 7.074, "beta": 92.34}, "sites": [["Na", "4a", 0, 0.0726, 0], ["Na", "4a", 0.0786, 0.4241, 0.5525], ["Na", "4a", 0.0862, 0.231, 0.6968], ["Na", "4a", 0.2945, 0.3556, 0.0249], ["Ca", "4a", 0.2838, 0.0265, 0.6963], ["Ca", "4a", 0.4967, 0.236, 0.7055], ["Sn", "4a", 0.296, 0.1671, 0.3157], ["P", "4a", 0.0058, 0.4107, 0.955], ["P", "4a", 0.0725, 0.0916, 0.4075], ["P", "4a", 0.2843, 0.3114, 0.4295], ["P", "4a", 0.294, 0.1617, 0.96]], "relaxed_in": "r²SCAN+rVV10", "before_relaxation": {"source": "a calculated one from the Materials Project", "space_group": "Cc", "cell": {"a": 9.45, "b": 16.382, "c": 7.132, "beta": 92.37}, "sites": [["Na", "4a", 0, 0.0731, 0], ["Na", "4a", 0.0717, 0.4228, 0.5361], ["Na", "4a", 0.0867, 0.2316, 0.6925], ["Na", "4a", 0.2933, 0.3553, 0.0195], ["Ca", "4a", 0.2809, 0.0276, 0.6913], ["Ca", "4a", 0.4926, 0.2358, 0.699], ["Sn", "4a", 0.2942, 0.1674, 0.3097], ["P", "4a", 0.0025, 0.4101, 0.9532], ["P", "4a", 0.0722, 0.0912, 0.4015], ["P", "4a", 0.2832, 0.3114, 0.4243], ["P", "4a", 0.293, 0.162, 0.9534]]}}, "notes_on_the_results": {"notes": ["Through its 4 to 6 P, each Na shares faces with 0 to 2 Na, 0 to 1 Ca and 0 to 1 Sn, edges with 0 to 2 Na, 2 to 4 Ca and 1 Sn, and corners with 9 to 12 Na (Na–P–Na 86 to 152°), 4 to 7 Ca and 1 to 2 Sn. Through its 6 P, Ca1 shares faces with 2 Na, 2 Ca and 1 Sn, edges with 4 Na, 1 Ca and 1 Sn, and corners with 12 Na, 4 Ca (Ca–P–Ca 117 to 139°) and 1 Sn. Through its 5 P, Ca2 shares a face with 1 Na, edges with 6 Na, 1 Ca and 2 Sn, and corners with 8 Na, 6 Ca (Ca–P–Ca 117 to 139°) and 1 Sn. Through its 4 P, Sn shares faces with 1 Na and 1 Ca, edges with 4 Na and 3 Ca, and corners with 7 Na and 2 Ca.", "The NaSn in the mixture lies 12 meV per atom below a measured form, which is in space group I4_1/acd (COD 8101628).", "No moments survive from a start with parallel spins.", "The band gap is direct, at Γ."], "on_the_method": {"known_error": "On compounds with a large volume per atom in our tests, it missed measured formation enthalpies by 0.06 eV per atom and volumes by 1.7% on average. Its competing phases and elements may have used any of our builds. Put on one zero, their energies agreed within 0.13 meV per atom in nine of ten, but about one magnetic run in fifty ended in another state."}}, "run_times": {"relaxation_and_ground_state": ["The learned potential PET-MAD, first guess at the structure, which DFT may not use (22 atoms): 11 s on 4 vCPUs (Intel Xeon).", "r²SCAN+rVV10 single point, 2 runs (22 atoms): 21 s (24 k-points, spin-polarised) and 26 s (80 k-points) on 16 vCPUs (Intel Xeon).", "r²SCAN+rVV10 single point (22 atoms, 12 k-points): 11 s on 4 vCPUs (AMD EPYC).", "r²SCAN+rVV10 relaxation (22 atoms, 24 k-points, 5 steps): 14 s on 16 vCPUs (Intel Xeon).", "r²SCAN+rVV10 single point with band energies, 2 runs (22 atoms, 24 k-points): 14 s (bands at 5 k-points) and 30 s (bands at 66 k-points) on 16 vCPUs (Intel Xeon).", "r²SCAN+rVV10+SOC single point with band energies (22 atoms, 12 k-points, bands at 9 k-points): 17 s on 16 vCPUs (AMD EPYC).", "Together these used 34 vCPU-minutes."]}}